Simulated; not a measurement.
{"material": "amorphous SiO₂/largely crystalline HfO₂ with an oxide layer of 75% Dy and 25% Cs", "family": "dipole layers between amorphous silica and largely crystalline hafnia", "design": {"dopant": "Dy", "codopant": "Cs", "share": 25}, "added_cations_1e14_per_cm2": {"Cs": 1.81, "Dy": 5.44}, "method": "Learned potentials made this structure. NEP89 quenched the two films, and PET-MAD relaxed them, and then, with every mass set to 25 u, melted the middle of the stack at 5000 K, held it at 3200 K for 4.5 ps, cooled it to 1400 K in 9 ps and then to 100 K, and relaxed it. r²SCAN in our DFT code at 500 eV (PAW, Γ point, dipole correction) then relaxed it for up to 12 steps, towards 0.12 eV/Å. Atoms tagged 0 stayed where the potentials put them, and those tagged 2 moved as one body. The undoped stacks' and crystalline oxides' values were calculated beforehand in our DFT code, with the same PAW files. A threshold shift is the vacuum step of a blank, which is the same stack with a layer of HfO₂, less this stack's. The learned potential is poor for open 4f shells, so it melted Y in place of Dy, and only the DFT relaxation tells the two apart. There Dy is trivalent, with its 4f electrons held in the core, so their levels are left out of the gap.", "check_against_measurements": "This method missed its check: for six elements, differences between mean shifts were 0.32 V off, where 0.25 was allowed and predicting no change gives 0.44. That supports a large change's direction, and not its size. The other quantities are unchecked. No measured shift was compared for Cs. Measured with Dy alone, in other stacks: about −0.25 V from a 1 nm cap, of which an unknown share reached the interface (Van Elshocht et al., Journal of Vacuum Science and Technology B 27, 209, 2009).", "limits": "There is no silicon channel, gate metal or fixed charge, and the layer was put at the interface by hand. The potentials have no explicit long-range electrostatics. PET-MAD's energies favour large dipoles more than r²SCAN's do, so it probably exaggerates differences between layers. The slab's free faces can set its gap. The melt's height is fixed by an assumed volume for each oxide, which the added thickness mostly repeats.", "note": "This is one small glass. Its step scatters from glass to glass by 0.6 to 1.2 V, depending on the layer, so only the mean of many is a prediction. A state's shares are as our DFT code divides it among the atoms, and another division would give other shares.", "caution": "Some of these results are doubtful; see the notes after them.", "zero_of_the_shifts": "The blank only adds HfO₂ to HfO₂, which should shift nothing, yet its vacuum step lies 0.26 ± 0.05 V from that of the stack with no layer, for an unknown cause. So the zero of these shifts is unsure by about that much, and those from the blank were mostly more negative than the measured ones.", "threshold_shift_of_all_cells_V": {"mean": -0.76, "standard_error": 0.079, "cells": 125, "mean_from_the_stack_with_no_layer": -0.489}, "r2SCAN": {"vacuum_step_hafnia_less_silica_eV": -1.114, "slab_gap_eV": 3.929, "highest_filled_state_shares": {"O": 0.95, "Si": 0.0, "Hf": 0.03, "Dy": 0.01, "Cs": 0.01}, "lowest_empty_state_shares": {"O": 0.44, "Si": 0.0, "Hf": 0.55, "Dy": 0.0, "Cs": 0.0}, "threshold_shift_V": -0.471, "largest_force_left_eV_per_angstrom": 0.235, "dopants": {"Cs": {"effective_coordination_number": 7.7, "oxygen_bond_angstrom": 3.176, "share_of_its_oxygens_on_Si": 0.94, "share_of_its_oxygens_on_Hf": 0.12}, "Dy": {"effective_coordination_number": 5.14, "oxygen_bond_angstrom": 2.274, "share_of_its_oxygens_on_Si": 0.5, "share_of_its_oxygens_on_Hf": 0.5}}, "Si_O_Si_bridges": 42, "oxygens_on_one_Si": 12, "O_O_bonds": 0}, "structure_from_the_learned_potentials": {"cell_angstrom": [10.5, 10.5, 29.0], "elements": "O O Si O O O O Si O O O Si O O O Si O Si Si O O O O O O O Si O Si Si O O O Si O O Si O Si O Si O O O O Si O O Si O Si O O O O Si O O Si O O Si Si O O Si Si O Si Si O O O Hf O Hf O Hf Hf Hf Hf Hf O O O O O Hf O O O O O O O Hf O Hf O Hf O Hf O O Hf O Hf O Hf O O O Hf O O O O Hf O O O O O Hf O Hf Hf O O O Hf O Hf O O O O Hf O Hf O O O O O Dy Dy O Dy O O Dy O O Cs Dy O O Cs O O Dy", "tags": "011101100111100111110100110110010101000001100110000011000111101100001101111222121222221211121211222122211122121111222122121211211211111122222121111111111111111111", "positions_angstrom": [[8.967, 6.445, 8.114], [0.353, 1.73, 12.123], [1.009, 3.247, 11.862], [5.041, 6.996, 9.432], [9.405, 0.626, 8.0], [8.507, 6.334, 15.127], [9.036, 4.999, 10.176], [9.169, 3.607, 6.245], [5.308, 5.463, 5.286], [2.159, 3.308, 12.985], [5.691, 0.733, 11.387], [8.36, 7.942, 14.904], [1.778, 9.961, 12.214], [7.286, 8.563, 7.878], [1.901, 3.538, 7.527], [0.808, 8.282, 15.242], [9.025, 10.471, 10.768], [2.02, 4.327, 8.953], [9.879, 10.343, 9.353], [2.889, 9.537, 9.703], [4.008, 9.13, 7.367], [3.574, 4.777, 9.137], [6.119, 5.39, 7.719], [0.86, 5.498, 8.787], [3.116, 1.363, 10.91], [8.834, 2.462, 10.791], [3.455, 10.267, 8.362], [5.723, 5.664, 11.404], [2.139, 0.029, 10.776], [6.698, 5.622, 6.167], [3.082, 10.198, 5.205], [0.81, 0.375, 9.832], [2.336, 0.606, 7.538], [9.28, 1.242, 11.76], [7.866, 4.524, 5.82], [1.588, 7.059, 14.537], [9.377, 0.523, 6.373], [7.292, 7.122, 5.811], [1.704, 3.716, 5.924], [3.676, 7.601, 5.071], [1.979, 0.696, 5.944], [0.377, 7.616, 16.687], [7.466, 8.236, 13.644], [3.804, 6.419, 7.251], [4.608, 0.813, 8.885], [3.531, 3.285, 13.987], [5.238, 3.091, 10.543], [8.884, 2.026, 5.921], [8.414, 7.812, 8.788], [9.402, 3.874, 7.83], [4.685, 5.792, 8.442], [0.396, 0.261, 5.796], [1.518, 3.574, 10.342], [4.831, 3.721, 13.061], [2.661, 4.949, 5.361], [9.754, 5.168, 8.735], [0.123, 4.007, 5.563], [10.194, 4.179, 12.24], [5.758, 4.076, 11.756], [5.644, 8.347, 11.686], [7.591, 7.405, 10.154], [7.172, 8.71, 6.244], [8.788, 3.963, 11.38], [3.317, 4.377, 15.134], [8.358, 9.813, 5.875], [4.127, 9.036, 5.75], [3.829, 6.07, 5.668], [2.122, 2.226, 5.368], [6.027, 7.171, 10.719], [4.711, 1.491, 10.418], [5.762, 9.239, 5.578], [9.72, 8.742, 9.06], [5.947, 7.095, 18.648], [7.348, 2.886, 18.397], [0.409, 1.433, 19.42], [3.963, 9.284, 22.394], [0.462, 5.403, 23.874], [2.21, 1.448, 23.497], [4.05, 8.208, 18.502], [7.459, 4.04, 22.404], [5.556, 5.521, 19.826], [2.212, 6.7, 23.502], [9.201, 5.45, 21.922], [7.463, 7.848, 23.929], [9.199, 0.199, 21.911], [0.461, 7.846, 23.925], [4.077, 9.514, 20.211], [0.461, 4.037, 22.399], [7.439, 9.476, 20.172], [5.558, 1.688, 17.962], [7.418, 1.599, 19.986], [5.714, 8.17, 22.113], [3.904, 4.208, 20.256], [2.21, 5.449, 21.919], [2.393, 6.876, 18.132], [0.65, 8.26, 18.567], [7.459, 2.595, 23.927], [7.461, 9.286, 22.394], [9.208, 2.924, 22.11], [9.363, 5.303, 19.833], [9.21, 8.17, 22.11], [0.46, 9.285, 22.396], [7.456, 0.153, 23.868], [0.534, 4.268, 20.318], [7.482, 8.374, 18.213], [0.493, 9.567, 20.301], [9.207, 1.449, 23.496], [5.709, 2.923, 22.113], [2.184, 0.435, 19.741], [5.712, 5.452, 21.92], [3.956, 1.564, 20.063], [0.403, 6.711, 19.794], [8.855, 5.104, 16.597], [6.351, 0.384, 14.939], [3.962, 0.15, 23.867], [2.213, 2.92, 22.108], [0.461, 2.593, 23.92], [9.182, 0.349, 19.673], [5.708, 0.2, 21.909], [3.962, 7.844, 23.924], [7.428, 4.493, 20.217], [2.211, 8.17, 22.11], [5.793, 9.654, 18.179], [5.713, 6.699, 23.507], [2.268, 9.434, 18.426], [3.937, 2.925, 18.576], [5.709, 1.446, 23.497], [5.626, 4.189, 18.31], [1.666, 9.633, 15.301], [0.453, 0.152, 23.867], [5.711, 0.382, 19.794], [8.623, 1.302, 17.772], [2.207, 5.534, 19.75], [2.609, 1.55, 17.854], [4.176, 8.593, 16.565], [0.02, 1.652, 15.507], [7.458, 5.403, 23.884], [9.21, 6.7, 23.506], [3.958, 2.592, 23.926], [3.961, 4.036, 22.401], [2.208, 0.197, 21.914], [2.342, 4.214, 18.138], [3.961, 5.402, 23.876], [3.898, 6.702, 20.055], [8.523, 0.952, 13.136], [4.7, 0.169, 16.269], [1.51, 0.807, 14.051], [8.569, 6.442, 18.238], [8.328, 1.382, 15.481], [9.348, 9.245, 18.413], [7.375, 3.988, 12.16], [0.55, 2.554, 17.461], [9.207, 3.877, 18.411], [9.835, 8.636, 14.578], [0.124, 7.402, 11.886], [1.984, 5.707, 16.223], [7.725, 8.555, 16.283], [7.741, 3.431, 16.323], [4.651, 6.999, 14.056], [0.178, 4.538, 16.303], [3.507, 1.753, 14.578], [6.644, 10.036, 12.82]]}, "structure_after_r2SCAN": {"cell_angstrom": [10.5, 10.5, 29.0], "elements": "O O Si O O O O Si O O O Si O O O Si O Si Si O O O O O O O Si O Si Si O O O Si O O Si O Si O Si O O O O Si O O Si O Si O O O O Si O O Si O O Si Si O O Si Si O Si Si O O O Hf O Hf O Hf Hf Hf Hf Hf O O O O O Hf O O O O O O O Hf O Hf O Hf O Hf O O Hf O Hf O Hf O O O Hf O O O O Hf O O O O O Hf O Hf Hf O O O Hf O Hf O O O O Hf O Hf O O O O O Dy Dy O Dy O O Dy O O Cs Dy O O Cs O O Dy", "tags": "011101100111100111110100110110010101000001100110000011000111101100001101111222121222221211121211222122211122121111222122121211211211111122222121111111111111111111", "positions_angstrom": [[8.967, 6.445, 8.114], [0.506, 1.68, 12.065], [1.141, 3.205, 11.86], [5.019, 7.003, 9.457], [9.405, 0.626, 8.0], [9.208, 6.393, 14.935], [9.12, 5.008, 10.209], [9.169, 3.607, 6.245], [5.308, 5.463, 5.286], [2.331, 3.282, 12.942], [5.768, 0.516, 11.333], [9.19, 7.995, 14.574], [1.777, 9.817, 12.079], [7.286, 8.563, 7.878], [1.901, 3.538, 7.527], [1.668, 8.16, 14.884], [9.075, 10.471, 10.732], [2.03, 4.326, 8.94], [9.909, 10.324, 9.324], [2.906, 9.489, 9.668], [4.008, 9.13, 7.367], [3.583, 4.775, 9.142], [6.119, 5.39, 7.719], [0.86, 5.498, 8.787], [3.194, 1.28, 10.946], [9.004, 2.455, 10.767], [3.455, 10.267, 8.362], [5.863, 5.461, 11.177], [2.161, -0.001, 10.713], [6.698, 5.622, 6.167], [3.082, 10.198, 5.205], [0.852, 0.373, 9.768], [2.336, 0.606, 7.538], [9.416, 1.213, 11.726], [7.866, 4.524, 5.82], [2.378, 6.909, 14.181], [9.377, 0.523, 6.373], [7.292, 7.122, 5.811], [1.704, 3.716, 5.924], [3.676, 7.601, 5.071], [1.979, 0.696, 5.944], [1.195, 7.557, 16.328], [8.283, 8.276, 13.314], [3.804, 6.419, 7.251], [4.608, 0.813, 8.885], [3.778, 3.081, 13.82], [5.431, 2.91, 10.418], [8.884, 2.026, 5.921], [8.414, 7.812, 8.788], [9.402, 3.874, 7.83], [4.685, 5.792, 8.442], [0.396, 0.261, 5.796], [1.582, 3.559, 10.329], [5.028, 3.528, 12.873], [2.661, 4.949, 5.361], [9.754, 5.168, 8.735], [0.123, 4.007, 5.563], [10.33, 4.129, 12.276], [5.943, 3.91, 11.6], [5.761, 8.019, 11.912], [7.584, 7.405, 10.132], [7.172, 8.71, 6.244], [8.945, 3.939, 11.39], [3.818, 4.081, 15.049], [8.358, 9.813, 5.875], [4.127, 9.036, 5.75], [3.829, 6.07, 5.668], [2.122, 2.226, 5.368], [6.068, 7.044, 10.713], [4.804, 1.362, 10.425], [5.762, 9.239, 5.578], [9.737, 8.728, 9.029], [6.686, 6.881, 18.312], [7.989, 2.705, 18.133], [1.094, 1.205, 19.022], [4.65, 9.043, 22.015], [1.148, 5.162, 23.495], [2.897, 1.207, 23.118], [4.758, 7.924, 18.212], [8.145, 3.799, 22.025], [6.241, 5.293, 19.453], [2.898, 6.459, 23.123], [9.888, 5.21, 21.543], [8.15, 7.607, 23.55], [9.885, -0.041, 21.532], [1.147, 7.605, 23.546], [4.743, 9.295, 19.867], [1.147, 3.796, 22.02], [8.086, 9.254, 19.735], [6.295, 1.506, 17.711], [8.076, 1.397, 19.73], [6.4, 7.929, 21.734], [4.597, 3.965, 19.876], [2.896, 5.208, 21.54], [3.003, 6.653, 17.909], [1.353, 8.054, 18.26], [8.145, 2.354, 23.548], [8.147, 9.045, 22.015], [9.894, 2.683, 21.731], [10.044, 5.104, 19.446], [9.896, 7.929, 21.731], [1.146, 9.044, 22.017], [8.142, -0.088, 23.489], [1.187, 4.03, 19.938], [8.152, 8.233, 17.813], [1.243, 9.349, 19.931], [9.893, 1.209, 23.117], [6.396, 2.683, 21.734], [2.872, 0.212, 19.358], [6.399, 5.211, 21.542], [4.599, 1.349, 19.667], [1.045, 6.493, 19.474], [9.476, 4.887, 16.214], [6.477, 0.014, 14.737], [4.649, -0.091, 23.488], [2.899, 2.68, 21.728], [1.148, 2.352, 23.541], [9.842, 0.156, 19.324], [6.394, -0.04, 21.53], [4.648, 7.604, 23.546], [8.105, 4.257, 19.823], [2.898, 7.93, 21.731], [6.355, 9.404, 17.775], [6.399, 6.458, 23.128], [3.003, 9.239, 18.006], [4.61, 2.703, 18.169], [6.395, 1.205, 23.118], [6.268, 4.019, 17.909], [2.582, 9.501, 14.981], [1.139, -0.088, 23.488], [6.372, 0.167, 19.395], [9.202, 1.058, 17.555], [2.863, 5.267, 19.414], [3.312, 1.306, 17.402], [4.725, 8.026, 16.245], [0.364, 1.353, 15.339], [8.144, 5.162, 23.505], [9.896, 6.46, 23.127], [4.644, 2.352, 23.548], [4.648, 3.796, 22.022], [2.894, -0.043, 21.535], [2.973, 3.978, 17.814], [4.647, 5.162, 23.497], [4.602, 6.453, 19.709], [8.681, 0.912, 13.101], [4.658, -0.292, 15.862], [1.743, 0.64, 13.841], [9.251, 6.26, 17.829], [8.601, 0.95, 15.382], [10.034, 8.998, 18.133], [7.52, 3.924, 12.146], [1.172, 2.391, 17.107], [9.89, 3.69, 18.014], [10.71, 8.606, 14.232], [1.126, 7.093, 11.52], [2.641, 5.62, 15.946], [8.587, 8.783, 15.905], [8.336, 3.203, 16.026], [6.076, 6.236, 14.339], [0.823, 4.419, 15.94], [3.709, 1.533, 14.284], [6.868, 9.801, 12.706]]}, "notes_on_the_results": {"known_limit": "Where our DFT code holds a lanthanide's 4f shell in the core, it uses pslibrary's PAW files with an added f projector. That projector was set by agreement with VASP, so a repeat in VASP isn't wholly independent. "}, "run_times": ["melt and quench of 2 cells with the learned potential PET-MAD, 64 runs (162 atoms): 1,912 to 5,877 s each on 4 vCPUs (AMD EPYC, Intel Xeon).", "r²SCAN relaxation in our DFT code, 126 runs (162 atoms): 134 to 1,678 s each on 16 vCPUs (AMD EPYC, Intel Xeon).", "HSE06 single point in our DFT code, 4 runs (162 atoms): 499 to 772 s each on 16 vCPUs (AMD EPYC)."]}